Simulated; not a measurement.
{"formula": "NaBa2Al2H11", "space_group": "I4/mmm", "property": "band gap", "method": {"name": "HSE06, without phonons or spin–orbit coupling, but for the values that name the coupling", "program": "dft", "known_error": "In our tests on 150 semiconductors to which it gave 1 to 4 eV, HSE06 missed the measured gap by 0.3 eV on average, and was up to about 1 eV too narrow in ionic ones."}, "values": {"band_gap_eV": 3.51, "gap_type": "direct", "valence_top_at": "Γ", "conduction_bottom_at": "Γ", "least_direct_gap_eV": 3.51, "band_gap_with_spin_orbit_eV": 3.51}, "structure": {"cell": {"a": 5.581, "c": 14.243}, "sites": [["Na", "2a", 0, 0, 0], ["Ba", "4d", 0, 0.5, 0.25], ["Al", "4e", 0, 0, 0.3846], ["H", "2b", 0, 0, 0.5], ["H", "4e", 0, 0, 0.2588], ["H", "16m", 0.2212, 0.2212, 0.3774]], "relaxed_in": "r²SCAN", "starting_structure": "a calculated one, made by putting other elements into a structure from the Materials Project or the Crystallography Open Database and relaxing it with the learned potential PET-OMat"}, "ground_state": {"method": "r²SCAN", "program": "dft", "energy_above_hull_meV_per_atom": 26, "band_gap_eV": 3.06, "magnetic_order": "none"}, "notes_on_the_results": {"notes": ["Spin–orbit coupling doesn't change the gap in r²SCAN on this structure, and so is taken not to change HSE06's."]}, "run_times": {"this_property": ["HSE06 single point with band energies (16 atoms, 32 k-points, bands at 1 k-point): 8 s on 16 vCPUs (Intel Xeon Platinum 8375C).", "r²SCAN+SOC single point with band energies (16 atoms, 75 k-points, with a search for the band edges over many further k-points): 10 s on 16 vCPUs (Intel Xeon).", "Together these used 4.8 vCPU-minutes.", "Of these, the runs added for a study of the band edges with spin–orbit coupling (methods run: r²SCAN+SOC) used 2.7 vCPU-minutes.", "A calculation may also rest on runs that weren't added for it."]}}